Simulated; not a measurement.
{"formula": "Ba6Rh2PdAu", "space_group": "R3", "property": "plasma frequency and Fermi velocity", "method": {"name": "r²SCAN", "program": "The DFT code and BoltzTraP2 26.3.1", "known_error": "In our tests on 28 metals, its plasma frequencies missed the measured ones by 13% in the median and were mostly too high, most of all in the magnets Fe and FeSn, at 1.7 and 2.6 times the measured."}, "notes": ["BoltzTraP2 interpolated the bands from 112 irreducible k-points. The sums over the Fermi surface are at 300 K, without spin–orbit coupling. The plasma frequency is Drude's, unscreened. All electrons are taken to have one mean free path λ, which isn't calculated. Correlations that make electrons heavier are left out."], "structure": {"cell": {"a": 7.878, "c": 21.724}, "sites": [["Ba", "9b", 0.005, 0.3602, 0], ["Ba", "9b", 0.0108, 0.6345, 0.5026], ["Rh", "3a", 0, 0, 0.242], ["Rh", "3a", 0, 0, 0.7406], ["Pd", "3a", 0, 0, 0.9321], ["Au", "3a", 0, 0, 0.4338]], "relaxed_in": "r²SCAN", "starting_structure": "a calculated one from the Alexandria database"}, "values": {"plasma_frequency_eV": 2.25, "rms_fermi_velocity_1e5_m_per_s": 3.39, "resistivity_times_mean_free_path_1e-16_ohm_m2": 34.8, "lowest_plasma_frequency_eV": 1.98, "highest_plasma_frequency_eV": 2.71, "resistivity_times_mean_free_path_along_best_axis_1e-16_ohm_m2": 25.3, "resistivity_times_mean_free_path_along_worst_axis_1e-16_ohm_m2": 42.7}, "ground_state": {"method": "r²SCAN", "program": "dft", "energy_above_hull_meV_per_atom": 61, "magnetic_order": "none"}, "notes_on_the_results": {"notes": ["The plasma frequency is 1.98 eV in the ab plane and 2.71 along c, with a root mean square of 2.25. On their own k-mesh, these sums have 0.65 states per eV and atom at the Fermi level.", "The resistivity times λ is 42.7 × 10⁻¹⁶ Ω m² in the ab plane and 25.3 along c, with a harmonic mean of 34.8."]}, "run_times": {"this_property": ["r²SCAN single point with band energies, 3 runs (10 atoms, 5×5×5 k-mesh): from 15 s (bands at 40 k-points) to 42 s (bands at 320 k-points) on 16 vCPUs (AMD EPYC), summing to 83 s.", "BoltzTraP2, band interpolation and Boltzmann transport, 2 runs (10 atoms): 3 s (4 bands, 40 irreducible k-points) and 3 s (5 bands, 112 irreducible k-points) on 4 vCPUs (AMD EPYC).", "Together these used 23 vCPU-minutes."]}}